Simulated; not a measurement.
{"formula": "Ce2USe5", "space_group": "Pnma", "property": "a calculation that gave no result", "of": {"calculation": "a calculation of field gradients", "settings": {"element": "Se", "spin_orbit": false}}, "method": {"name": "a calculation of field gradients, for the crystal as relaxed in r²SCAN+rVV10", "program": "dft"}, "notes": ["The remaining notes are on the crystal's structure and ground state.", "r²SCAN leaves the 4f electron of trivalent Ce at the Fermi level, which can make an insulator a metal. A partly filled 4f shell has several states in r²SCAN, and a calculation can end in one that is up to 0.1 eV per atom above the lowest.", "A partly filled 5f shell has several states in r²SCAN, and a calculation can end in one that is up to 0.1 eV per atom above the lowest, with another gap and another ranking of the magnetic orders.", "The ground state's moments on uranium are the spins alone, without the orbital moments that spin–orbit coupling brings. The real moments on uranium, and their order, may be quite different, or they may vanish.", "r²SCAN puts the filled 5f levels of uranium too high and the empty ones too low, so the real gap may be much wider than r²SCAN's.", "r²SCAN+rVV10 can choose the wrong magnetic order, or give one to a crystal that really has none."], "caution": "The crystal's structure or ground state is in some doubt; see the notes after the results.", "structure": {"cell": {"a": 12.348, "b": 8.518, "c": 7.867}, "sites": [["Ce", "8d", 0.1772, -0.0008, 0.0243], ["U", "4c", 0.4893, 0.25, 0.0761], ["Se", "4c", 0.2152, 0.25, 0.3042], ["Se", "4c", 0.3139, 0.25, 0.8333], ["Se", "4c", 0.4985, 0.25, 0.4588], ["Se", "8d", 0.0934, 0.0441, 0.6654]], "relaxed_in": "r²SCAN+rVV10", "starting_structure": "a calculated one from the Materials Project"}, "ground_state": {"method": "r²SCAN+rVV10", "program": "dft", "energy_above_hull_meV_per_atom": 0, "magnetic_order": "ferromagnetic", "kind_of_order_is_decided_in_this_method": false}, "notes_on_the_results": {"notes": ["The electrons settled in another state when they were calculated again.", "The remaining notes are on the crystal's structure and ground state.", "The magnetic order is undecided, since the runs disagree on how the lowest states rank.", "The magnetic order is in doubt, since the runs that ranked the orders may have filled the orbitals differently."]}, "run_times": {"this_calculation": ["r²SCAN+rVV10 single point with electric field gradients (32 atoms, 75 k-points, spin-polarised): 7.6 min on 16 vCPUs (AMD EPYC).", "r²SCAN+rVV10 single point with electric field gradients, 2 runs (32 atoms, 75 k-points, spin-polarised): 5.9 to 15 min each on 32 vCPUs.", "r²SCAN+rVV10 single point with electric field gradients, with its SCF unconverged (32 atoms, 75 k-points, spin-polarised): 8.3 min on 16 vCPUs (AMD EPYC).", "Together these used 15 vCPU-hours."]}}